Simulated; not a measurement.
{"formula": "La2NiCu", "space_group": "Amm2", "property": "electric field gradients and quadrupole couplings", "method": {"name": "r²SCAN", "program": "our DFT code", "known_error": "In our tests on 74 crystals, 83 quadrupole couplings of various elements lay typically 10% from the measured ones, and within 25% four times in five, though small ones can be far off."}, "notes": ["The gradients are for atoms at rest. Vzz is the tensor's principal value of largest size. A coupling is the size of eQVzz/h, for the isotope's tabulated quadrupole moment Q (Stone, IAEA, INDC(NDS)-0833, 2021). A site's number counts its element's sites in the structure's order.", "The gradient at Ni is less sure than the known error says. In our repeats of gradients over 0.3 × 10²¹ V/m² that passed our other checks, our DFT code's and VASP's sizes differed by over a quarter at 17 of 48 sites of Ni and 12 of 44 of Ir, against 4% of all others."], "caution": "Some of these results are doubtful; see the notes after them.", "values": {"sites": {"La1": {"Vzz_1e21_V_per_m2": -6.54, "asymmetry": 0.39, "isotope": "139La", "quadrupole_coupling_size_MHz": 32.6, "highest_NQR_line_MHz": 6.87}, "La2": {"Vzz_1e21_V_per_m2": -4.8, "asymmetry": 0.47, "isotope": "139La", "quadrupole_coupling_size_MHz": 23.9, "highest_NQR_line_MHz": 5.01}, "Ni": {"Vzz_1e21_V_per_m2": 4.08, "asymmetry": 0.83, "isotope": "61Ni", "quadrupole_coupling_size_MHz": 16.0, "highest_NQR_line_MHz": 8.87}, "Cu": {"Vzz_1e21_V_per_m2": 5.02, "asymmetry": 0.74, "Vzz_axis": "along b", "isotope": "63Cu", "quadrupole_coupling_size_MHz": 26.7, "highest_NQR_line_MHz": 14.5}}}, "structure": {"cell": {"a": 4.493, "b": 3.868, "c": 11.086}, "sites": [["La", "2a", 0, 0, 0], ["La", "2b", 0.5, 0, 0.2678], ["Ni", "2a", 0, 0, 0.6926], ["Cu", "2b", 0.5, 0, 0.5656]], "relaxed_in": "r²SCAN", "starting_structure": "a calculated one from the Alexandria database"}, "ground_state": {"method": "r²SCAN", "program": "our DFT code", "energy_above_hull_meV_per_atom": 18, "magnetic_order": "none"}, "notes_on_the_results": {"notes": ["By Löwdin's projections, Cu's d orbitals hold 9.68 electrons, and dxy + dx²−y² − (dxz + dyz)/2 − dz² is 0.00, with z along the axis of Vzz. These counts move charge from anions to cations, so they compare only between sites with like neighbours, and to about 0.03 electron. A positive imbalance makes Vzz more positive, but uneven p orbitals, which aren't counted, often outweigh it.", "At La1, La2 and Ni, a coarser mesh of k-points may change the gradient by up to a quarter, or by 0.04 × 10²¹ V/m² where it is small.", "Where the asymmetry is near 1, Vzz's sign and axis say little.", "The remaining notes are on the crystal's structure and ground state.", "Another structure of this formula, one from Alexandria in space group P2_1/m, lies 6 meV per atom below the crystal."]}, "run_times": {"this_property": ["Our DFT code, r²SCAN single point with electric field gradients, 2 runs (4 atoms): 28 s (3,900 k-points) and 70 s (10,200 k-points) on 16 vCPUs (AMD EPYC).", "Our DFT code, r²SCAN single point (4 atoms, 2,160 k-points): 91 s on 4 vCPUs (AMD EPYC).", "Together these used 32 vCPU-minutes."]}}